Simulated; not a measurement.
{"formula": "Ag3AsSe4", "space_group": "I-42m", "property": "surface energy and work function", "of": {"face": "(0 0 1)", "termination": "half a plane of Ag, with 2 Se at 1.51 Å beneath it as cut"}, "method": {"name": "r²SCAN+rVV10 on a slab", "program": "dft", "known_error": "In our r²SCAN tests, work functions were 0.2 eV too low on average and up to 0.7 (37 faces of 16 crystals), and five elements' mean surface energies within 21% of measurement; compounds' are untested."}, "notes": ["The surface stress is rough: in our test on one face of a metal, it went from 0.8 to 1.9 N/m with the mesh and the thickness.", "The cut leaves half of one plane on each side, and a face that ends in a whole plane can have very different values.", "The cut breaks 11.2 Ag–Se (2.60 Å) bonds per nm², for the two new faces together.", "The slab is bare and stoichiometric. A learned potential (PET-OMat) chose its cut and starting positions, from which r²SCAN+rVV10 relaxed it. A reconstruction may have been missed, and no other thickness was tried.", "The remaining notes are on the crystal's structure and ground state.", "r²SCAN+rVV10 puts Cu's and Ag's filled d levels too high, so such a compound's gap is typically 0.6 to 1.1 eV too narrow, and can close."], "caution": "Some of these results are doubtful; see the notes after them.", "structure": {"cell": {"a": 5.969, "c": 11.518}, "sites": [["Ag", "2a", 0, 0, 0], ["Ag", "4d", 0, 0.5, 0.25], ["As", "2b", 0, 0, 0.5], ["Se", "8i", 0.2289, 0.2289, 0.3814]], "relaxed_in": "r²SCAN+rVV10", "starting_structure": "a guess, made by putting other elements into another crystal's structure, and relaxing or resizing it with learned potentials", "slab": {"atoms": 24, "thickness_A": 17.3, "surface_cell": {"a": 5.97, "b": 5.97, "gamma": 90.0}}}, "values": {"surface_energy_J_per_m2": 0.33, "work_function_eV": null, "tensile_surface_stress_averaged_over_directions_N_per_m": 0.5, "outer_atoms_move_out_from_slab_middle_A": {"Ag": -1.27}}, "ground_state": {"method": "r²SCAN+rVV10", "program": "dft", "energy_above_hull_meV_per_atom": 58, "magnetic_order": "none"}, "notes_on_the_results": {"notes": ["The crystal has next to no gap, but the slab has one of 0.58 eV, and its Fermi level is taken at the middle of that. So its levels are unreliable, and aren't given as values.", "Relaxing moves Ag atoms by up to 1.3 Å, so the values are of a face that has rearranged, and may no longer end as it was cut.", "The atoms of so soft a crystal can stay where the learned potential left them, with forces under the limit, so the outer atoms' moves are unsure.", "The remaining notes are on the crystal's structure and ground state.", "Another structure of this formula, one built by analogy with a form of Ag₃PSe₄, in space group Pmn2_1, lies 19 meV per atom below the crystal."]}, "run_times": {"this_property": ["The learned potential PET-OMat, first guess at the structure, which DFT may not use (8 atoms): 10 s on 4 vCPUs (AMD EPYC).", "The learned potential PET-OMat, screening and relaxations of candidate slabs, 3 runs (at most 112 atoms): from 62 s (1 face) to 8.3 min (13 faces) on 16 vCPUs, summing to 11 min.", "r²SCAN+rVV10 relaxation in a fixed cell, 4 runs (cell with vacuum): from 61 s (24 atoms, 49 k-points, 5 steps) to 3.2 min (48 atoms, 21 k-points, 8 steps) on 16 vCPUs (AMD EPYC), summing to 8.4 min.", "r²SCAN+rVV10 single point, 7 runs: from 23 s (8 atoms, 1,024 k-points) to 2.9 min (48 atoms, 50 k-points, cell with vacuum) on 16 vCPUs (AMD EPYC), summing to 10 min.", "r²SCAN+rVV10 single point with band energies (24 atoms, 100 k-points, bands at 28 k-points, cell with vacuum): 1.7 min on 16 vCPUs (AMD EPYC).", "Together these used 8.4 vCPU-hours.", "These runs were for 4 cuts of its faces together."]}}